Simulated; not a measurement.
{"reaction": "AlCl2(OMe) → AlCl2 + OMe", "what": "Loss of OMe from dichloro(methoxo)aluminium as a radical, in the gas", "ligands": {"OMe": "methoxo"}, "about": "Each species is calculated as one uncharged molecule in vacuum, in its lowest form found, whatever its form in a real solid, liquid or vapour. Molecules are chosen to fill series, and some have never been made.", "series": ["Loss of OMe from MCl2(OMe) as a radical, in the gas", "Loss of X from AlCl2X as a radical, in the gas", "Loss of OMe from Al(OMe)Z2 as a radical, in the gas"], "method": {"program": "The DFT code, in Gaussian basis sets, with all electrons and scalar relativity (X2C).", "structures": "Shapes, conformers and spins were searched with the learned potential OrbMol-v2. The lowest few of each spin were then relaxed in PBE0-D3(BJ), which also gave the harmonic vibrations. That used x2c-TZVPPall on C and H, and the energies' basis on other atoms.", "energies": "Single points on those structures, each with a search for lower electronic states, in x2c-TZVPPall (quadruple zeta from K on) with added diffuse functions, and with no counterpoise correction. Open shells are unrestricted, and so is a singlet where that lowers it. Each species has the spin that is lowest in ωB97M-V, which is the main method. ωB97M(2) is a double hybrid.", "CCSD(T)": "On restricted Hartree–Fock orbitals, in x2c-TZVPPall, plus MP2's change on going to x2c-QZVPPall with added diffuse functions. Hf to Hg instead have cc-pwCVTZ-PP and cc-pwCVQZ-PP, with core potentials. The valence is correlated, with any shells just under it, and the rest is frozen. It isn't extrapolated to a complete basis.", "thermal_terms": "An ideal gas at 1 bar, of rigid rotors with PBE0-D3(BJ)'s unscaled harmonic vibrations. The entropy of modes under about 100 cm⁻¹ is damped by Grimme's formula. Only one conformer counts, so entropies and free energies of floppy molecules are rough. All the methods share these terms, and the spin–orbit shift.", "charges_and_bond_orders": "Intrinsic charges and spin populations come from the DFT code's own form of intrinsic atomic orbitals, and bond orders are Wiberg–Mayer indices in similar orbitals.", "spin_orbit_coupling": "Only degenerate radicals' first-order lowering is counted, from their PBE0 orbitals, or for a free atom from the DFT code's built-in PBE atom."}, "check_against_measurements": "This reaction counts as unchecked, as the check had too few cases like it. On 36 measured main-group bond enthalpies (nearly all to H, halogens or alkyls, and none of them to Ga or In), ωB97M-V is off by a mean of 10 kJ/mol (3.1%), and passes the marks that were set beforehand.", "check_of_the_search": "Of 139 random reactions that were searched again, with 2.5 times the effort and other random starts, 0 of 263 species and 2 of 32 saddles came out over 4 kJ/mol lower. The largest fall in a barrier was 41 kJ/mol (13%). The reaction enthalpies moved by a mean of 0.1 kJ/mol (0.04%). That leaves out 1 whose repeat hadn't ended.", "products_less_reactants": {"enthalpy_at_298_K_kJ_per_mol": {"ωB97M-V": 469.3, "PBE0-D3(BJ)": 438.7, "r²SCAN-D4": 438.8, "ωB97M(2)": 469.2, "CCSD(T)": 476.7}, "agreement": "The 5 values agree on its sign. They span 38 kJ/mol, or 8% of ωB97M-V's.", "its_parts_kJ_per_mol": {"ωB97M-V electronic energy": 485.3, "spin–orbit shift": -0.8, "PBE0-D3(BJ) zero-point energy": -17.2, "heating to 298 K": 2.0}, "PBE0-D3(BJ)_entropy_at_298_K_J_per_mol_K": 160, "ωB97M-V_Gibbs_energy_at_1_bar_kJ_per_mol": {"298 K": 422, "500 K": 388, "700 K": 354}, "D3(BJ)_dispersion's_part_of_PBE0's_value_kJ_per_mol": 5.6}, "the_broken_bond_in_PBE0-D3(BJ)": {"ligand": "OMe", "distances_Å": {"Al–O": 1.665}, "bond_order": 0.8, "relaxed_force_constant_N_per_m": 434, "ligand's_intrinsic_charge_e": -0.48, "ligand's_Bader_charge_e": -0.83, "electronic_energy_to_part_the_unrelaxed_fragments_kJ_per_mol": 460, "their_relaxation_afterwards_kJ_per_mol": {"the rest": -1, "the ligand": -5}}, "ceilings_on_the_rate": {"method": "A rough ceiling, as no path was searched: the equilibrium constant, times the rate at which the two products would rejoin if every collision of hard spheres 5 Å across did so, and at most kT/h. A barrier to rejoining, a change of spin or the need to line up makes the real rate lower, perhaps by powers of ten. It's the forward rate alone, in the high-pressure limit, so a small molecule at a reactor's pressure can be far slower, and a surface far faster. The rates aren't checked against measurements, and an error of 10 kJ/mol changes one 8-fold at 300 °C. The methods share their entropies, whose error can be tenfold too, and isn't in the spread.", "200 °C": {"log10_of_the_rate_per_s": {"ωB97M-V": -33.4, "PBE0-D3(BJ)": -30.0, "r²SCAN-D4": -30.0, "ωB97M(2)": -33.4, "CCSD(T)": -34.2}, "spread_across_methods_in_powers_of_ten": 4.2, "in_ωB97M-V": {"set_by": "the products' parting", "ΔH_kJ_per_mol": 468, "log10_of_the_prefactor_of_exp(−ΔH/RT)_per_s": 18.3}}, "300 °C": {"log10_of_the_rate_per_s": {"ωB97M-V": -24.4, "PBE0-D3(BJ)": -21.6, "r²SCAN-D4": -21.6, "ωB97M(2)": -24.3, "CCSD(T)": -25.0}, "spread_across_methods_in_powers_of_ten": 3.5, "in_ωB97M-V": {"set_by": "the products' parting", "ΔH_kJ_per_mol": 468, "log10_of_the_prefactor_of_exp(−ΔH/RT)_per_s": 18.3}}, "400 °C": {"log10_of_the_rate_per_s": {"ωB97M-V": -18.0, "PBE0-D3(BJ)": -15.6, "r²SCAN-D4": -15.6, "ωB97M(2)": -18.0, "CCSD(T)": -18.6}, "spread_across_methods_in_powers_of_ten": 3.0, "in_ωB97M-V": {"set_by": "the products' parting", "ΔH_kJ_per_mol": 467, "log10_of_the_prefactor_of_exp(−ΔH/RT)_per_s": 18.2}}}, "species": [{"species": "AlCl2(OMe)", "name": "dichloro(methoxo)aluminium", "formula": "CH3AlCl2O", "spin": "singlet", "starts_relaxed": {"by the learned potential": 24, "by DFT, until clearly higher": 3}, "in_PBE0-D3(BJ)": {"bonds_to_the_centre": [{"ligand": "Cl", "count": 2, "distances_Å": {"Al–Cl": 2.079}, "bond_order": 0.94, "relaxed_force_constant_N_per_m": 270, "ligand's_intrinsic_charge_e": -0.37}, {"ligand": "OMe", "count": 1, "distances_Å": {"Al–O": 1.665}, "bond_order": 0.8, "relaxed_force_constant_N_per_m": 434, "ligand's_intrinsic_charge_e": -0.48}], "angles_degrees": {"Cl–Al–Cl": [120], "Cl–Al–O": [119, 121]}, "centre's_charge_e": {"intrinsic": 1.2, "Bader": 2.45}, "dipole_moment_D": 1.7, "highest_filled_level_eV": -8.69, "orbital_gap_eV": 7.54, "zero_point_energy_kJ_per_mol": 119.7, "entropy_at_298_K_J_per_mol_K": 363, "strongest_harmonic_infrared_bands_[cm⁻¹,km/mol]": [[620, 204], [775, 82], [1177, 111], [1229, 237], [3022, 69]], "atoms_Å": "Al 0.000 0.000 0.000; Cl -0.703 1.712 -0.949; Cl 1.311 0.158 1.594; C -1.327 -1.986 -1.521; O -0.479 -1.511 -0.508; H -2.131 -2.578 -1.078; H -0.762 -2.629 -2.200; H -1.774 -1.175 -2.104"}}, {"species": "AlCl2", "name": "aluminium dichloride", "formula": "AlCl2", "spin": "doublet", "⟨S²⟩_in_ωB97M-V": 0.751, "starts_relaxed": {"by the learned potential": 8, "by DFT, until clearly higher": 3}, "in_PBE0-D3(BJ)": {"bonds_to_the_centre": [{"ligand": "Cl", "count": 2, "distances_Å": {"Al–Cl": 2.101}, "bond_order": 1.0, "relaxed_force_constant_N_per_m": 241, "ligand's_intrinsic_charge_e": -0.36}], "angles_degrees": {"Cl–Al–Cl": [119]}, "centre's_charge_e": {"intrinsic": 0.72, "Bader": 1.63}, "centre's_intrinsic_spin_population": 0.83, "dipole_moment_D": 1.49, "highest_filled_level_eV": -6.72, "orbital_gap_eV": 3.38, "zero_point_energy_kJ_per_mol": 7.0, "entropy_at_298_K_J_per_mol_K": 290, "strongest_harmonic_infrared_bands_[cm⁻¹,km/mol]": [[144, 7], [456, 46], [571, 169]], "atoms_Å": "Al 0.000 0.000 0.000; Cl 0.997 0.455 -1.792; Cl 0.917 -1.303 1.369"}}, {"species": "OMe", "name": "methoxyl radical", "formula": "CH3O", "smiles": "C[O]", "spin": "doublet", "⟨S²⟩_in_ωB97M-V": 0.754}], "run_times": ["search over shapes, conformers and spins, with the learned potential OrbMol-v2, 3 runs (3 to 8 atoms): 9 to 46 s each on 4 vCPUs (AMD EPYC).", "PBE0-D3(BJ) relaxations and vibrations, in the DFT code, 3 runs (3 to 8 atoms): 26 to 185 s each on 4 vCPUs (AMD EPYC).", "single points in four functionals, with PBE0's charges and bond orders, in the DFT code, 3 runs (3 to 8 atoms): 10 to 50 s each on 4 vCPUs (AMD EPYC).", "CCSD(T) in a triple-zeta basis, and MP2 in a quadruple-zeta one, in the DFT code (8 atoms): 33 s on 8 vCPUs (AMD EPYC).", "CCSD(T) in a triple-zeta basis, and MP2 in a quadruple-zeta one, in the DFT code, 2 runs (3 to 5 atoms): 8 to 16 s each on 4 vCPUs (AMD EPYC).", "PBE0-D3(BJ) single points of the two unrelaxed fragments, in the DFT code (3 atoms): 6 s on 4 vCPUs (AMD EPYC)."]}